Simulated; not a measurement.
{"formula": "Bi2(SO4)3", "space_group": "R-3c", "property": "lattice thermal conductivity", "of": {"temperature_K": 300}, "method": {"name": "harmonic phonons by finite displacements in r²SCAN", "program": "Our DFT code for the forces and phonopy 4.13 for the interpolation, with our own scripts for the force constants and sums", "known_error": "In our tests of r²SCAN, 11 of 136 crystals with a measured structure had an imaginary mode, and in 7 crystals whose lowest mode was at 20i to 73i cm⁻¹, VASP's lay within 9 cm⁻¹ of it."}, "notes": ["The vibrations are calculated without spin–orbit coupling, which can shift them with such heavy atoms.", "The remaining notes are on the crystal's structure and ground state.", "With spin–orbit coupling a gap in r²SCAN is usually too narrow, so it needn't be nearer the real one than the gap without."], "caution": "Some of these results are doubtful; see the notes after them.", "structure": {"cell": {"a": 9.343, "c": 23.494}, "sites": [["Bi", "12c", 0, 0, 0.1424], ["S", "18e", 0.3, 0, 0.25], ["O", "36f", -0.0016, 0.2104, 0.1982], ["O", "36f", 0.016, 0.2001, 0.9184]], "relaxed_in": "r²SCAN", "starting_structure": "a calculated one from the Alexandria database"}, "values": {"conductivity_W_per_m_K": null}, "ground_state": {"method": "r²SCAN", "program": "our DFT code", "energy_above_hull_meV_per_atom": 40, "magnetic_order": "none"}, "notes_on_the_results": {"notes": ["No conductivity was calculated, since the Boltzmann equation needs every phonon to be real.", "There are imaginary modes at 4 of the 4 wavevectors that were calculated. The lowest calculated mode is 46i cm⁻¹ at Γ. It has 99% of its kinetic energy on O, and moves the atoms mostly perpendicular to c. O moves furthest. So the crystal would distort at 0 K, unless zero-point motion prevents it. Heat can make such a structure stable, which harmonic phonons can't show.", "The remaining notes are on the crystal's structure and ground state.", "The crystal lies 40 meV per atom above another structure of this formula, one from the Materials Project in space group C2/c.", "Without spin–orbit coupling, a wide gap in r²SCAN of an oxide of Bi is typically within about 10% of the measured edge of absorption."]}, "run_times": {"this_property": ["Our DFT code, r²SCAN single point (34 atoms, 32 k-points): 17 s on 4 vCPUs (AMD EPYC).", "Our DFT code, r²SCAN single point, 79 runs: from 18 s (34 atoms, 32 k-points) to 75 s (68 atoms, 16 k-points) on 16 vCPUs, summing to 56 min.", "Our DFT code, r²SCAN DFPT permittivity and Born charges with their ground state (34 atoms, 16 k-points, further k-points of its own for the field's response): 27 s on 16 vCPUs (AMD EPYC).", "phonopy, phonon spectrum and thermal properties from given force constants (34 atoms): 11 s on 4 vCPUs (AMD EPYC).", "phonopy, phonon density of states from given force constants (34 atoms): 5 s on 4 vCPUs (AMD EPYC).", "Together these used 15 vCPU-hours."]}}